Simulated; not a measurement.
{"formula": "MgAgGa2", "space_group": "C2/c", "property": "Bader charges", "method": {"name": "r²SCAN, with Bader's analysis of the density", "program": "our DFT code", "known_error": "In our tests on over 100 crystals, our DFT code's and VASP's mean charges of an element differed by 0.01 e in the median, and by about 0.3 e at most, in perchlorates, where our DFT code's match a calculation with all the electrons."}, "notes": ["A Bader charge is not an oxidation state: in a salt it's usually smaller, and in an alloy it also counts how the atoms share the space.", "Our own script averages the atoms' charges, and gives any maximum of the density on a bond between two like atoms of a non-metal or metalloid to those atoms.", "Electrons between the atoms, as in an electride, count as an atom's unless the density has a maximum there."], "structure": {"cell": {"a": 5.087, "b": 12.406, "c": 5.475, "beta": 119.43}, "sites": [["Mg", "4e", 0, 0.1332, 0.25], ["Ag", "4e", 0, 0.7387, 0.25], ["Ga", "8f", 0.179, 0.4216, 0.1295]], "relaxed_in": "r²SCAN", "starting_structure": "a calculated one from the Alexandria database"}, "values": {"mean_charges_e": {"Mg": 1.54, "Ag": -0.87, "Ga": -0.33}, "mean_basin_volumes_Å3": {"Mg": 7.4, "Ag": 24.6, "Ga": 21.6}}, "ground_state": {"method": "r²SCAN", "program": "our DFT code", "energy_above_hull_meV_per_atom": 93, "magnetic_order": "none"}, "notes_on_the_results": {"notes": ["The remaining notes are on the crystal's structure and ground state.", "Another structure of this formula, one from Alexandria in space group Fmmm, lies 35 meV per atom below the crystal."]}, "run_times": {"this_property": ["Our DFT code, r²SCAN single point with Bader charges (8 atoms, 675 k-points): 15 s on 16 vCPUs (Intel Xeon)."]}}